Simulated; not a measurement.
{"formula": "Sb4Te3", "space_group": "R-3m", "property": "dilute substitutional solute", "of": {"solute": "Cu"}, "method": {"name": "r²SCAN+rVV10 supercell, relaxed in a fixed cell and corrected for its strain", "program": "dft", "known_error": "In pure non-magnetic metals, plain r²SCAN missed 22 measured heats of solution by 0.13 eV on average and up to 0.5, 32 changes of volume by 0.6 Å³ and up to 3.8, with transition metals' the worst, and 18 bindings with a vacancy by 0.07 eV and up to 0.2, and all three heats at saturation were 0.3 to 0.7 eV too high; no compound was checked."}, "notes": ["One atom of Cu took the place of one of Sb or Te in a supercell of 98 atoms that repeats every 11.4 Å, and the atoms were relaxed in the fixed cell. Each of seven unlike sites was calculated.", "An element's sites are numbered in the order in which the structure lists them.", "The values leave out spin–orbit coupling."], "caution": "Some of these results are doubtful; see the notes after them.", "values": {"replaces": "Sb", "site": ["Sb", "6c", 0, 0, 0.4626], "heat_of_solution_from_its_element_eV": 0.14, "chemical_potential_of_the_replaced_atom_for_that_heat_from_its_element_eV": 0.0, "heat_of_solution_at_saturation_eV": 0.14, "change_of_volume_Å3_per_solute_atom": -16.5}, "structure": {"cell": {"a": 4.302, "c": 84.315}, "sites": [["Sb", "6c", 0, 0, 0.0319], ["Sb", "6c", 0, 0, 0.2507], ["Sb", "6c", 0, 0, 0.3195], ["Sb", "6c", 0, 0, 0.4626], ["Te", "6c", 0, 0, 0.1058], ["Te", "6c", 0, 0, 0.1841], ["Te", "6c", 0, 0, 0.3958]], "relaxed_in": "r²SCAN+rVV10", "starting_structure": "a measured one from the Crystallography Open Database"}, "ground_state": {"method": "r²SCAN+rVV10", "program": "dft", "energy_above_hull_meV_per_atom": 2, "magnetic_order": "none"}, "notes_on_the_results": {"notes": ["Its heat of solution on Sb4 is 0.14 eV, counted from fcc Cu (space group Fm-3m). That is for the growth of the host that favours the solute most, with a chemical potential, counted from the element at 0 K, of 0.00 eV for Sb, in equilibrium with elemental Sb. The heat would be 0.15 eV on Sb2, 1.22 eV on Sb1, 1.42 eV on Te1, 1.49 eV on Sb3, 1.57 eV on Te3 and 1.61 eV on Te2, in the growth that favours each. None of the compounds of Cu that were calculated would form first in that growth, so the heat at saturation is the same. The higher the heat at saturation, the less dissolves.", "With the Cu on Sb4, relaxing moves the nearest atoms: 6 Te by 0.03 Å inwards. The Cu ends 1.12 Å off the site, and as nearest neighbours has 3 Te at 2.52 Å. By the cell's stress and the host's bulk modulus, each atom of Cu would shrink the crystal by 16.5 Å³, or 51% of a mean atom's volume. The Cu has next to no moment.", "On Sb2 the Cu would change the volume by −16.0 Å³, ends 1.04 Å off the site, and has 3 Te at 2.52 Å. On Sb1 it would change the volume by −17.0 Å³, ends 0.64 Å off the site, and has 3 Sb at 2.54 Å. On Te1 it would change the volume by −19.8 Å³, and has 6 Sb at 2.71 to 3.17 Å. On Sb3 it would change the volume by −18.2 Å³, ends 0.57 Å off the site, and has 3 Sb at 2.54 Å.", "No site between the atoms was calculated. Each cell was relaxed again after the Cu had been pushed 0.3 Å off its place, so that no symmetry could hold it. That gained no more than 0.02 eV. A lower form may still have been missed. Zero-point motion and the entropy of vibrations are left out.", "Only the neutral solute was calculated. The host's bands only touch or overlap slightly, so the real crystal may have a gap, and a charged solute may then cost less.", "The remaining notes are on the crystal's structure and ground state.", "The ground state's bands, in r²SCAN+rVV10, touch or overlap only slightly, and that functional can close a real gap."]}, "run_times": {"this_property": ["Choice of a supercell: 2 s on 16 vCPUs (AMD EPYC).", "r²SCAN+rVV10 single point (14 atoms, 168 k-points): 2.4 min on 4 vCPUs (Intel Xeon 6975P-C).", "r²SCAN+rVV10 single point, 17 runs: from 25 s (14 atoms, 168 k-points) to 4.4 min (98 atoms, 24 k-points) on 16 vCPUs (AMD EPYC), summing to 47 min.", "r²SCAN+rVV10 relaxation in a fixed cell, 21 runs (98 atoms, 4 k-points): from 66 s (5 steps) to 3.4 min (13 steps) on 16 vCPUs (AMD EPYC), summing to 46 min.", "Together these used 25 vCPU-hours.", "Its runs, timed or not, include those on the perfect crystal, but not any shared ones behind its elements' energies and its competing phases."]}}